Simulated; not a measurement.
{"step": "SiHN(CH3)2* → N(CH3)2* + SiH*", "face": "CsCl-type RuSi(110)", "about": "Part of a network of reactions for the thermal atomic layer deposition of RuSi on itself. The slab was cut from the crystal at rev-vdW-DF2's lattice (a = 2.931 Å), and is 6.3 Å thick, with its lowest 50% of atoms held and Ru and Si outermost. In rev-vdW-DF2 it had the lowest surface energy of 8 endings of 5 low-index faces that aren't polar, each in its smallest cell, at chemical potentials midway between those of the film's equilibria with its two neighbouring solids. In rev-vdW-DF2's tests of this slab with Cl, CO and an adatom, a finer k-mesh than the energies' moved an energy of adsorption by up to 0.03 eV (1.5%), a wider cell (where the site was the same) by 0.02 eV (1.1%), and more held layers by 0.04 eV (2.2%), where the percentages are of those energies' mean size. The film is taken to be this form of the crystal, though it may grow in another, or be amorphous.", "method": "Plane-wave PAW DFT in our DFT code. rev-vdW-DF2 made the structures and vibrations, from starts that learned potentials proposed, and r²SCAN+rVV10, optB88-vdW and RPBE are single points on those structures. optB88-vdW is close kin to rev-vdW-DF2, so their agreement shows little, and RPBE has no dispersion, so it binds large fragments too weakly. A star marks what is adsorbed. Each fragment is alone in its cell on a clean face, where a film that grows is crowded and rough. Energies are electronic, with no zero-point energy unless they say so. The slab is Ru32Si32, with its lowest 32 atoms held, in a cell of 0.97 nm² by 25 Å, with a dipole correction. Its k-mesh is 2×2 shifted for structures and 3×3 for energies, which are extrapolated from a Gaussian smearing of 0.2 eV. Each energy had a search for lower electronic states. rev-vdW-DF2's also tested for a magnet, and the other methods have spin only where it found one. Wavenumbers are with the slab held still, so by the reduced mass the stretch of a bond to one of its atoms is too low, by up to about half where that atom is much the lighter. Reactants and products are each at their lowest found, and apart, from runs that aren't among those timed here. Atoms count as bonded within 1.22 times the sum of their covalent radii plus 0.1 Å, and hollows of different stacking aren't told apart.", "search": "The learned potential PET-MAD began 18 scans and 40 guesses with the bonds half made, and refined the lowest, which it also tried at 24 other places. Another learned potential climbed from 32 copies of the lowest tops. DFT tried 3 of the lowest paths, and a lower one may exist. Moves between sites and conformers are taken to be faster than the step. One calculator jumped between all these structures, which is the likely cause of any warning on its trajectory's energy.", "known_errors": ["Against 15 barriers of small molecules on Ru, Rh, Ir and NiAl, derived from measurements (three are those of functionals that match molecular beams, one of them RPBE), the mean absolute error was 0.41 eV (46% of the mean size) in rev-vdW-DF2, 0.50 (55%) in r²SCAN+rVV10, 0.35 (39%) in optB88-vdW and 0.16 (18%) in RPBE. On average rev-vdW-DF2 put the 7 from the gas 0.56 eV (77%) too low, the 5 splittings on the surface 0.29 eV (31%) too low and the 3 recombinations 0.28 eV (22%) too high. In rev-vdW-DF2, 29 differences between them of over 0.2 eV (0.87 on average) were 58% off, and 86% had the right sign. So rev-vdW-DF2 missed our pass mark (0.2 eV and 25%, with differences under 50% off and 85% right in sign). RPBE met it. Trends between faces are barely tested. No measured case had a halogen, a precursor or a large ligand, or was on Mo or a silicide.", "A random 162 steps were searched again on PET-MAD alone, about three times as hard and from another seed. In rev-vdW-DF2 its top was over 0.1 eV lower (about 14% of a typical barrier) in 24, and that much higher in 11. Only 10 of the lower ones were converged saddles that lead to the products, and those were at most 0.5 eV lower.", "As a test of the program alone, VASP made r²SCAN+rVV10 single points on the same structures for 1099 steps of smaller fragments without spin. Its barriers differed from our DFT code's by a mean 0.004 eV (0.6% of their mean size), and by at most 0.03."], "outcome": "The top is a saddle that was converged on DFT's forces, with a negative curvature along its mode. DFT relaxations from its two sides gave the structures before and after it. Those could stop at 0.05 eV/Å, so either may be a shelf and no true minimum.", "top_above_the_reactants_eV": {"rev-vdW-DF2": 1.11, "r²SCAN+rVV10": 1.12, "optB88-vdW": 1.07, "RPBE": 1.07, "range": "0.05 eV, 5% of their mean size (0.05 eV without RPBE)"}, "reaction_energy_eV": {"rev-vdW-DF2": 0.96, "r²SCAN+rVV10": 0.95, "optB88-vdW": 0.99, "RPBE": 1.05, "range": "0.10 eV, 10% of their mean size (0.04 eV without RPBE)", "signs": "agree"}, "rates": {"about": "By transition-state theory, at kT/h over the highest in free energy of the top and the two sides, with no tunnelling, diffusion or count of equivalent paths. Where two fragments meet, a constant is per site, and is to be multiplied by both coverages. The adsorbate's atoms vibrate harmonically on a rigid slab, with imaginary modes and those under 50 cm⁻¹ raised to that, which understates the entropy of what is loosely bound.", "°C": [200, 300, 400], "forward": {"rev-vdW-DF2_zero_point_change_to_the_top_eV": -0.07, "rev-vdW-DF2_prefactor_over_the_top_at_300_°C_per_s": "1.6e+13", "log10_rate_constant_per_s": {"rev-vdW-DF2": [2.0, 4.0, 5.4], "r²SCAN+rVV10": [1.8, 3.9, 5.3], "optB88-vdW": [2.5, 4.4, 5.7], "RPBE": [2.4, 4.3, 5.7], "range": [0.7, 0.5, 0.4], "range_without_RPBE": [0.7, 0.5, 0.4]}}, "backward": {"rev-vdW-DF2_zero_point_change_to_the_top_eV": -0.01, "rev-vdW-DF2_prefactor_over_the_top_at_300_°C_per_s": "6.2e+12", "log10_rate_constant_per_s": {"rev-vdW-DF2": [11.2, 11.5, 11.7], "r²SCAN+rVV10": [11.0, 11.3, 11.5], "optB88-vdW": [12.1, 12.2, 12.3], "RPBE": [12.6, 12.6, 12.7], "range": [1.6, 1.3, 1.2], "range_without_RPBE": [1.1, 0.9, 0.8]}}}, "in_rev-vdW-DF2": {"apart": {"SiHN(CH3)2*": "N to 1 Si; Si to 2 Ru and 2 Si", "N(CH3)2*": "N to 1 Ru and 1 Si", "SiH*": "Si to 2 Ru and 1 Si"}, "along_the_path": {"before": {"eV_against_the_top_on_the_structures_mesh": -1.1, "parting_N5–Si10_Å": 1.88, "bonded": "N to 1 Si; Si to 2 Ru and 2 Si"}, "top": {"eV_against_the_top_on_the_structures_mesh": 0.0, "parting_N5–Si10_Å": 3.23, "bonded": "N to 1 Si; Si to 2 Ru and 2 Si"}, "after": {"eV_against_the_top_on_the_structures_mesh": -0.11, "parting_N5–Si10_Å": 3.62, "bonded": "N to 1 Ru and 1 Si; Si to 2 Ru and 2 Si"}}, "at_the_top": {"bonds_to_the_slab_Å": {"N5–Si(s)": [1.78], "Si10–Ru(s)": [2.33, 2.34], "Si10–Si(s)": [2.46, 2.82]}, "own_bonds_Å": {"C1–N5": 1.46, "N5–C6": 1.46, "Si10–H11": 1.51}, "bader_charge_e": -0.27, "bader_charges_e": {"C1": 0.33, "N5": -1.37, "C6": 0.33, "Si10": 1.0}, "work_function_eV": {"clean": 5.14, "with_it": 4.33}, "d_band_centre_of_the_bonded_atoms_when_clean_eV": -1.33, "largest_move_of_a_slab_atom_Å": 0.67, "wavenumbers_cm-1": "32i 91 99 125 164 219 239 280 287 295 371 431 488 508 926 1030 1067 1110 1139 1226 1381 1396 1404 1428 1430 1453 2061 2863 2886 2920 2939 2948 3016", "structure_Å": "C1 0.00 0.00 3.20; H2 1.03 -0.04 3.61; H3 -0.70 0.00 4.06; H4 -0.12 0.94 2.65; N5 -0.25 -1.14 2.33; C6 -0.12 -2.40 3.05; H7 -0.90 -2.49 3.83; H8 -0.24 -3.26 2.36; H9 0.87 -2.49 3.53; Si10 -3.07 0.29 1.67; H11 -3.26 0.42 3.16; Si(s) -0.85 -1.11 0.65; Si(s) -4.49 1.36 -0.03; Ru(s) -1.76 1.15 -0.07; Ru(s) -3.50 -1.19 -0.07"}}, "run_times": ["a search for a fragment's poses with the learned potential PET-MAD (75 atoms): 423 s on 16 vCPUs (AMD EPYC).", "a search for a step's saddles with the learned potential PET-MAD (75 atoms): 356 s on 16 vCPUs (AMD EPYC).", "rev-vdW-DF2 search for a saddle and its ends in our DFT code, with the learned potential PET-MAD choosing the steps, 2 runs (75 atoms): 292 to 337 s each on 16 vCPUs (AMD EPYC, Intel Xeon).", "rev-vdW-DF2 relaxation of a slab in our DFT code (64 atoms): 22 s on 16 vCPUs (AMD EPYC).", "rev-vdW-DF2 single point on a slab in our DFT code, with a search for lower electronic states, 3 runs (64 to 75 atoms): 13 to 166 s each on 16 vCPUs (AMD EPYC).", "r²SCAN+rVV10 single point on a slab in our DFT code, with a search for lower electronic states, 2 runs (64 to 75 atoms): 79 to 193 s each on 16 vCPUs (AMD EPYC, Intel Xeon).", "optB88-vdW single point on a slab in our DFT code, with a search for lower electronic states, 2 runs (64 to 75 atoms): 22 to 48 s each on 16 vCPUs (AMD EPYC, Intel Xeon).", "RPBE single point on a slab in our DFT code, with a search for lower electronic states, 2 runs (64 to 75 atoms): 19 to 118 s each on 16 vCPUs (AMD EPYC, Intel Xeon).", "searches for saddles and their ends with a learned potential, and not DFT (75 atoms): 29 s on one shared H100.", "rev-vdW-DF2 force constants of an adsorbate by finite differences in our DFT code, 2 runs (75 atoms): 290 to 346 s each on 16 vCPUs (AMD EPYC)."]}